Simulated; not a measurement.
{"formula": "Pb2Cu(AsO4)2", "space_group": "C2/m", "property": "orbital make-up of the electronic states", "method": {"name": "r²SCAN+U (U = 3 eV on Cu), with Löwdin's projections of the states", "program": "our DFT code", "known_error": "In our tests on eleven compounds of Cr to Ni, VASP's U, which acts on other orbitals than our DFT code's, gave the d states 1 to 9 points more of the valence edge, in one made the lowest empty state another band's, and moved the d states' centre up by up to 0.4 eV and the anion's p down by up to 0.6 in the five where those were compared, while another choice of orbitals often changes a share by 10 to 60% of itself."}, "notes": ["Our DFT code projects the states on free atoms' orbitals, made orthogonal by Löwdin's method, and our own script averages over energy, so counts and shares are approximate.", "A shell's centre is the mean energy of the middle 80% of its filled states, over all its element's atoms, and its marks are the means around their 10% and 90% points. Its count includes its share of the bonds, so a formally empty shell has one too.", "What a shell has below the lowest energy that is counted, as in the 2s bands of N, O and F, is left out, so its count can be short.", "Energies are from the valence-band top, and states are counted down to −12 eV, or −17 for Pb 6s and As 4s. A shell may have gaps between its marks, so its centre is a mean and needn't be a level. Weight in a distant band can pull a mark far out, and the centre too.", "The U lowers the filled states of the shell that it acts on and raises the empty ones, so these figures depend on its size.", "The shares of the highest filled and the lowest empty state are means over any states that are degenerate with them. Those within 0.3 eV can differ, since a flatter band nearby can outweigh that state.", "The rest of the states lies in shells that aren't named, such as most elements' outer s, or in no orbital, as between the atoms. Most metals' empty p shells aren't projected on, so their neighbours' counts and shares take in part of that weight.", "These states are calculated without spin–orbit coupling, which would split Pb 6p.", "The remaining notes are on the crystal's structure and ground state.", "In our tests on ten oxides and oxychlorides of divalent Cu, the gap in r²SCAN with a U missed measured ones by 0.4 eV on average, and was from 1.0 too narrow to 0.4 too wide.", "r²SCAN+U can choose the wrong magnetic order, or give one to a crystal that really has none.", "Where Cu is beyond divalent, the gap and the moments can be false: r²SCAN with a U gave both to LaCuO₃, whose films are paramagnetic metals (Wang et al., arXiv:2504.07369, 2025)."], "caution": "The crystal's structure or ground state is in some doubt; see the notes after the results.", "structure": {"cell": {"a": 11.833, "b": 5.283, "c": 6.879, "beta": 106.75}, "sites": [["Pb", "4i", 0.3396, 0, 0.2828], ["Cu", "2a", 0, 0, 0], ["As", "4i", 0.3554, 0, 0.7955], ["O", "4i", 0.2159, 0, 0.6451], ["O", "4i", 0.4497, 0, 0.6527], ["O", "8j", 0.1252, 0.2466, 0.0444]], "relaxed_in": "r²SCAN+U (U = 3 eV on Cu)", "starting_structure": "a calculated one, made by putting other elements into a structure from the Materials Project or the Crystallography Open Database and relaxing it with the learned potential PET-OMat"}, "values": {"filled_shells": {"Pb 6s": {"electrons_per_atom": 1.9, "centre_eV": -5.17, "lower_mark_eV": -7.2, "upper_mark_eV": -0.5}, "Pb 6p": {"electrons_per_atom": 0.8, "centre_eV": -2.94, "lower_mark_eV": -5.4, "upper_mark_eV": -1.4}, "Cu 3d": {"electrons_per_atom": 9.2, "centre_eV": -3.42, "lower_mark_eV": -5.5, "upper_mark_eV": -1.7}, "As 4s": {"electrons_per_atom": 0.5, "centre_eV": -8.55, "lower_mark_eV": -9.0, "upper_mark_eV": -6.4}, "As 4p": {"electrons_per_atom": 1.2, "centre_eV": -4.82, "lower_mark_eV": -6.4, "upper_mark_eV": -2.9}, "O 2p": {"electrons_per_atom": 5.0, "centre_eV": -2.64, "lower_mark_eV": -6.3, "upper_mark_eV": -0.8}}, "shares_within_0.3_eV_of_the_valence_band_top_percent": {"O 2p": 72, "Pb 6s": 14, "Cu 3d": 10, "Pb 6p": 1, "As 4p": 1, "the rest": 2}, "shares_within_0.3_eV_of_the_conduction_band_bottom_percent": {"Cu 3d": 64, "O 2p": 27, "Pb 6p": 1, "As 4p": 1, "As 4s": 1, "the rest": 6}, "shares_of_the_highest_filled_state_percent": {"O 2p": 71, "Pb 6s": 17, "Cu 3d": 9, "As 4p": 1, "Pb 6p": 1, "the rest": 2}, "shares_of_the_lowest_empty_state_percent": {"Cu 3d": 65, "O 2p": 25, "Pb 6p": 2, "As 4p": 1, "As 4s": 1, "the rest": 6}}, "ground_state": {"method": "r²SCAN+U", "program": "our DFT code", "energy_above_hull_meV_per_atom": 17, "magnetic_order": "antiferromagnetic"}, "notes_on_the_results": {"notes": ["The remaining notes are on the crystal's structure and ground state.", "The electrons with a U may settle in several states, and this is the lowest that a search found in this cell."]}, "run_times": {"this_property": ["Our DFT code, r²SCAN+U single point with density of states (26 atoms, 48 k-points, 504-point k-mesh for the density of states, spin-polarised): 3.0 min on 16 vCPUs (Intel Xeon)."]}}